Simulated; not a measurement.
{"series": "K on As's site in different crystals", "what_changes": "the host, in order of its band gap", "about": "These values are gathered from the members' own records, and the series may have further members that aren't given here. A pair of members is compared in the methods that have both. The methods disagree on it if two put it in opposite orders, each by more than any stated margin, and it's otherwise too close to tell if one is within that margin. Signs are counted likewise. A percentage is null where the mean size is within the margin. Agreement between methods doesn't show that they're right.", "quantities": [{"quantity": "the acceptor level, at which it turns negative, in eV above the valence-band top", "methods_and_checks": ["Each member is one guest atom in a supercell at one k-point, corrected for the cell's size, and usually by a larger cell in r²SCAN, which in narrow gaps has four. With VASP its structures were searched for in PBEsol and relaxed in r²SCAN, with rVV10 where that is named. The hybrids HSE06 and DD-RSH-CAM, in our DFT code, start mainly from those and from each other's, and r²SCAN's levels are set against HSE06's band edges, so the three aren't independent. Spin–orbit coupling is left out. Where an element has several sites, members may be on different ones. A value that isn't settled is left out, and the members' own records have further doubts. On 104 measured levels r²SCAN was 14% of the gap off on average, which passed our mark. It missed on 3d metals on a site and in Ge. On 105 measured levels HSE06 was 13% of the gap off on average, which passed our mark. It missed on 3d metals on a site, on interstitials and in Ge. On 98 measured levels DD-RSH-CAM was 16% of the gap off on average, which passed our mark. It missed on 3d metals on a site, on interstitials, in Ge, on single acceptors, on interstitial hydrogen and on 3d metals. The tests of the method as it's run here weren't blind: the calculation, and our rules for which values count, were refined after results on those cases had been seen, though nothing was fitted to them. In earlier blind tests against measurement, all three passed our mark on hydrogen and missed it on single donors, and r²SCAN passed it on 3d metals and missed it on single acceptors. A level in the gap is never negative, so the tally of signs says nothing here."], "members": [{"member": "As2Te3 (C2/m)", "note": "It is (0/−2) in each method.", "r²SCAN+rVV10": 0.22, "HSE06": 0.22, "DD-RSH-CAM": 0.18}, {"member": "As2Se3 (C2/m)", "note": "It is (0/−2) in each method.", "r²SCAN+rVV10": 0.24, "HSE06": 0.28, "DD-RSH-CAM": 0.23}, {"member": "As2Se3 (P2_1/c)", "note": "It is (0/−2) in each method.", "r²SCAN+rVV10": 1.27, "HSE06": 1.43, "DD-RSH-CAM": 1.49}], "agreement": {"margin": 0.05, "all methods": {"on_each_member's_sign": {"agree": 3, "disagree": 0}, "on_each_pair's_order": {"agree": 2, "disagree": 0, "too_close_to_tell": 1}}, "HSE06 against r²SCAN+rVV10": {"on_each_member's_sign": {"agree": 3, "disagree": 0}, "on_each_pair's_order": {"agree": 2, "disagree": 0, "too_close_to_tell": 1}, "mean_difference": 0.0667, "mean_absolute_difference_as_percent_of_the_mean_size": 11.6, "mean_absolute_difference_in_changes_between_members_as_percent_of_their_mean_size": 15.2}, "DD-RSH-CAM against r²SCAN+rVV10": {"on_each_member's_sign": {"agree": 3, "disagree": 0}, "on_each_pair's_order": {"agree": 2, "disagree": 0, "too_close_to_tell": 1}, "mean_difference": 0.0567, "mean_absolute_difference_as_percent_of_the_mean_size": 15.6, "mean_absolute_difference_in_changes_between_members_as_percent_of_their_mean_size": 24.8}}}, {"quantity": "formation energy from the elements at 0 K, with the Fermi level in mid-gap, in eV", "methods_and_checks": ["The guest comes from its element at 0 K, and any atom that it replaces returns to its own, so no compound limits their chemical potentials. The Fermi level is in the middle of HSE06's gap, and each method has its own lowest charge there. The elements have r²SCAN's structures and magnetic orders in each method, but for weak moments and moves worth under 0.05 eV, and any change that r²SCAN found in a larger supercell is added in each. Unless it's noted otherwise, the r²SCAN and rev-vdW-DF2 values are VASP's, shifted by our DFT code's difference from it on single points in r²SCAN. The HSE06 value comes from the same code and supercells as its levels, with no dispersion forces. The rev-vdW-DF2 value comes from single points in VASP on r²SCAN's structures and spins, at each charge within 0.5 eV of the lowest in r²SCAN. HSE06's and rev-vdW-DF2's formation energies haven't been checked against measurements."], "members": [{"member": "As2Te3 (C2/m)", "r²SCAN+rVV10": -1.17, "HSE06": -0.98, "rev-vdW-DF2": -0.81}, {"member": "As2Se3 (C2/m)", "r²SCAN+rVV10": -1.67, "HSE06": -1.38, "rev-vdW-DF2": -1.03}, {"member": "As2Se3 (P2_1/c)", "r²SCAN+rVV10": -1.18, "HSE06": -0.98, "rev-vdW-DF2": -1.04}], "agreement": {"margin": 0.1, "all methods": {"on_each_member's_sign": {"agree": 3, "disagree": 0}, "on_each_pair's_order": {"agree": 1, "disagree": 0, "too_close_to_tell": 2}}, "HSE06 against r²SCAN+rVV10": {"on_each_member's_sign": {"agree": 3, "disagree": 0}, "on_each_pair's_order": {"agree": 2, "disagree": 0, "too_close_to_tell": 1}, "mean_difference": 0.227, "mean_absolute_difference_as_percent_of_the_mean_size": 16.9, "mean_absolute_difference_in_changes_between_members_as_percent_of_their_mean_size": 20.0}, "rev-vdW-DF2 against r²SCAN+rVV10": {"on_each_member's_sign": {"agree": 3, "disagree": 0}, "on_each_pair's_order": {"agree": 1, "disagree": 0, "too_close_to_tell": 2}, "mean_difference": 0.38, "mean_absolute_difference_as_percent_of_the_mean_size": 28.4, "mean_absolute_difference_in_changes_between_members_as_percent_of_their_mean_size": 100.0}}}]}